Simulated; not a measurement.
{"film": "amorphous In–Ga–Zn oxide (In:Ga:Zn = 1:1:2)", "defect": "an oxygen vacancy", "series": "Oxygen vacancies in amorphous In–Ga–Zn oxide (In:Ga:Zn = 1:1:2), from site to site", "method": "Plane-wave PAW DFT in our DFT code, at the one k-point (¼, ¼, ¼) and at the film's own fixed lattice. r²SCAN found the structures, with the middle of a smooth cutoff at 330 eV in the searches and then at 540 eV. HSE06, DD-PBE0 and HISS are single points at those structures, at 510 eV. DD-PBE0 has 1/ε∞ = 0.28 of exact exchange, by the film's calculated ε∞, and HISS is a double range-separated hybrid. An even number of electrons was relaxed without spin, and then tested for a lower magnetic state in r²SCAN, but in the hybrids only at saddles with a narrow gap. \"HSE06, relaxed\" is no single point, but has each structure converged again in HSE06. At each charge DFT relaxed starting structures about the site, and for a full shell that stayed there a learned potential proposed more. The lowest form at the site was taken, which needn't be the lowest in the cell. Where hops were searched, it then settled, step by step, into any lower minimum that it reaches with its electrons kept, either over less than 0.2 eV or, if that minimum is no hop away, by a way no higher than its lowest hop. Values are for the settled form unless they say otherwise. A vacancy lies at that O site of the perfect film which is left over when all O are matched to those by the least movement, so it can move while trapped electrons stay on some of the same metals. An ionised one often settles at another site, and its main level then includes that move. Annealing, which wasn't done, would let an ionised one find lower sites and the glass close up further about it, and so raise its levels. A formation energy has the Fermi level at the conduction edge, counts O from ½O₂ and H from ½H₂ at rest, and has Kumagai and Oba's correction for a charge's images. A level (q/q′) is the Fermi level at which those charges tie. Levels are counted from the same method's conduction edge in the perfect cell, with its atoms at rest, so a negative one is in the gap and a positive one in the band. That edge is at Γ, from a 2×2×2 mesh. Electrons that spread over more than a quarter of the atoms are the band's, and give no value. Atoms' shares and charges, lengths and harmonic wavenumbers are r²SCAN's. A free energy adds the ideal gas and three modes for each atom that comes or goes, and no other change in the film's vibrations or edges. To see whether the glass itself had relaxed, each full shell's form was undone, with any missing O put back in the best of up to 25 holes. A form one hop away wasn't, and may include such a gain. It's the end of one of the lowest few hops, and others may end lower. In, Ga and Zn count as bonded to O within 2.65, 2.35 and 2.5 Å, and to H within 2.45, 2.2 and 2.25. A bond to O is broken or made if it passes that by 0.15 Å on both sides. Coordinates are in Å from the O, the vacant site, the H or the middle of two H.", "film's_making": "The film is modelled by 8 cubic, periodic and stoichiometric cells of 162 atoms, with no surface and no hydrogen of their own. A learned potential cooled each from a melt, at 30 K/ps from 1,900 to 700 K, at no pressure. Most compositions were cooled more slowly, but those like this one then tend to crystallise. r²SCAN relaxed the cells to zero pressure, though a cube keeps a shear stress of about 1 GPa, and aged them: it put a vacancy (neutral, and +2) or a proton at each O, or a hydride beside each metal atom, relaxed, undid that and relaxed again, and kept any form that was over 0.04 eV lower with no O–O or metal–metal bond. A wider search can still find lower ones. A sputtered or ALD film isn't made so, and its structure may differ.", "known_errors": "At 34 sites r²SCAN's search was repeated with twice the effort and another seed. Of their 60 forms, 49 kept their energy within 0.05 eV. Seven came out lower, by up to 0.4 eV (about 30% of r²SCAN's gap), and four higher, by up to 0.75. Forms in five compositions were relaxed again in cells eight times as large, in r²SCAN at the lower cutoff and with no new search. Some bare vacancies then gave their electrons to the band, and fell by 0.4 to 1.5 eV (30% of r²SCAN's gap or more), so the small cell can hold forms that a film wouldn't. They were all three neutral ones whose filled level lay within 0.3 eV of the conduction edge, three of 13 from there to 0.7, and seven of nine at +1 within 0.6, but none of 13 deeper forms. With electrons kept at the defect, 39 levels moved by 0.05 eV (root mean square; 4% of that gap), and 81 formation energies by 0.06, but 20 others, in which more than five atoms move over 0.5 Å, by 0.18 (15%). At the same structures, 16 r²SCAN levels differed in VASP by 0.04 eV, and 40 formation energies by 0.07 (root mean squares; 3 and 5% of the gap). From each method's conduction edge, 29 levels lay on average 0.57 eV higher in r²SCAN than in the RPA with G₀W₀'s edge, and 0.40 higher in HSE06 (19 and 14% of G₀W₀'s gap). DD-PBE0's and HISS's differed from the RPA's by 2 and 5% of it (root mean squares), though their gaps are 17% wider. Where the ionised vacancy barely stays at its site, how far it settles depends on the search. ", "lab_check": "We found no measured thermodynamic level or formation energy of this defect in an amorphous film, so those and their trends with composition are unchecked. In crystalline ZnO, each method makes the vacancy deep, with no stable +1 charge, as is observed. Its filled level's depth there was 32% (1.0 eV) less than its absorption peak's energy in HSE06, which misses our bar of 0.8 eV, and 9 to 11% less in DD-PBE0 and HISS. With no bar set, 53 neutral vacancies' filled levels in amorphous InGaZnO₄ were compared with the mean optical depths of states in two sorts of transistor, which were put down to vacancies only by comparison with DFT. On average HSE06's were 17 and 31% too shallow, DD-PBE0's 36 and 13% too deep, and HISS's within 15%. HSE06's gap of amorphous InGaZnO₄ is 21% under measured ones, and DD-PBE0's and HISS's are 8 to 9% over.", "cell": {"atoms": "In18 Ga18 Zn36 O90", "side_Å": 12.91, "film's_density_g/cm³": 5.67}, "site": "cell 7, site 125 (InZn2), an O that was chosen at random, apart from its cell's others", "that_O_in_the_perfect_film": {"its_metals_(and_how_many_O_each_has)": "Zn at 1.94 Å (4 O), Zn at 1.94 Å (4 O), In at 2.09 Å (5 O)", "Bader_charge_e": -1.27, "electron's_potential_energy_over_the_mean_at_O_eV": 0.68, "atoms_within_3.5_Å_xyz": "O 0.00 0.00 0.00; Zn -0.07 -1.86 -0.53; Zn 1.71 -0.21 0.88; In -2.03 0.35 0.36; O 1.55 -2.17 0.74; O -2.10 -1.90 -0.13; O -2.01 2.12 -0.86; O -0.82 2.56 1.62; O 1.72 0.86 2.50; Ga -0.74 3.18 -0.16; Ga 0.17 1.79 2.98; O -0.71 -1.34 -3.15"}, "cell's_gap_eV": {"r²SCAN": 1.4, "HSE06": 2.58, "DD-PBE0": 3.57, "HISS": 3.47, "HSE06, relaxed": 2.64}, "calculated_static_permittivity_in_the_correction": 11.5, "charges": [{"charge": "+2", "starting_structures": "24", "film's_change": {"furthest_move": "In by 1.48 Å", "move_over_0.5_Å": "2 In, 6 O, 2 Zn and 1 Ga", "bonds_broken": "3 In–O and 4 Zn–O", "bonds_made": "3 In–O and 4 Zn–O"}, "atoms_within_3.5_Å_xyz": "Zn -0.18 -1.88 -0.71; O -1.43 1.34 -0.78; Zn 2.09 -0.23 1.10; O 1.26 -1.95 0.64; In -2.52 0.69 0.81; O -2.01 -1.88 -0.07; O -0.86 2.45 1.60; O -0.41 -1.23 -2.78; Ga -0.79 2.96 -0.23; O 1.63 0.89 2.51", "formation_energy_eV": {"r²SCAN": 2.55, "HSE06": 2.75, "DD-PBE0": 3.61, "HISS": 3.58, "HSE06, relaxed": 2.8}, "of_which_the_images'_correction_in_r²SCAN_eV": 0.32}, {"charge": "+1", "starting_structures": "6, of which 1 trapped their charge elsewhere in the film and 3 gave electrons to the conduction band", "trapped_electrons": {"of_the_highest_filled_level": "In with 4 O has 18% (and gains 0.33 e), Zn with 4 O has 7% (and gains 0.08 e), Zn with 3 O has 6% (and gains 0.10 e)", "closest_of_those_metals": "Zn–Zn at 3.22 Å, against 2.81 in the perfect film"}, "film's_change": {"furthest_move": "O by 0.37 Å", "bonds_made": "1 Zn–O"}, "trapped_electrons'_Kohn–Sham_level_eV": {"r²SCAN": -0.26, "HSE06": -0.61, "DD-PBE0": -1.4, "HISS": -0.91, "HSE06, relaxed": -0.89}, "formation_energy_eV": {"r²SCAN": 3.69, "HSE06": 3.81, "DD-PBE0": 4.3, "HISS": 4.56, "HSE06, relaxed": 3.82}, "of_which_the_images'_correction_in_r²SCAN_eV": 0.16}, {"charge": "0", "starting_structures": "31, of which 6 gave electrons to the conduction band and 2 went to another place or bonding", "trapped_electrons": {"in_a_bond_whose_level_is_mixed_with_r²SCAN's_highest_valence_state,_or_lies_under_it": "In with 4 O (and gains 0.37 e), Ga with 2 O (and gains 0.80 e)", "closest_of_those_metals": "In–Ga at 2.76 Å, against 3.13 in the perfect film"}, "film's_change": {"furthest_move": "O by 2.22 Å", "move_over_0.5_Å": "4 O, 1 Ga, 4 Zn and 1 In", "bonds_broken": "2 In–O, 2 Ga–O and 2 Zn–O", "bonds_made": "2 In–O and 4 Zn–O"}, "atoms_within_3.5_Å_xyz": "O -1.17 0.98 -0.81; Zn 1.79 0.27 0.67; Zn -0.22 -1.78 -0.80; O 1.30 -1.64 0.43; O 1.39 2.02 -0.15; Ga -0.15 2.49 -1.09; In -2.36 1.08 0.88; O -2.01 -1.94 -0.11; O 1.65 0.85 2.54; O -0.99 2.37 1.83; O -0.47 -1.30 -2.87", "trapped_electrons'_Kohn–Sham_level_eV": {"HSE06": -2.19, "DD-PBE0": -3.11, "HISS": -2.85, "HSE06, relaxed": -2.22}, "formation_energy_eV": {"r²SCAN": 3.32, "HSE06": 3.05, "DD-PBE0": 3.12, "HISS": 3.43, "HSE06, relaxed": 3.04}}], "level_(+2/0)_from_the_conduction_edge_eV": {"r²SCAN": 0.39, "HSE06": 0.15, "DD-PBE0": -0.25, "HISS": -0.07, "HSE06, relaxed": 0.12}, "stable_charge_at_the_conduction_edge,_before_any_hop": {"r²SCAN": "+2", "HSE06": "+2", "DD-PBE0": "0", "HISS": "0", "HSE06, relaxed": "+2"}, "those_methods_agree_on_it": false, "levels_with_every_charge_at_the_chosen_site_eV": {"(+2/+1)": {"r²SCAN": 1.14, "HSE06": 1.05, "DD-PBE0": 0.69, "HISS": 0.99, "HSE06, relaxed": 1.02}, "(+1/0)": {"r²SCAN": -0.36, "HSE06": -0.76, "DD-PBE0": -1.18, "HISS": -1.13, "HSE06, relaxed": -0.79}}, "correlation_energy_U_there,_the_second_electron's_level_less_the_first's_eV": {"r²SCAN": -1.5, "HSE06": -1.81, "DD-PBE0": -1.87, "HISS": -2.11, "HSE06, relaxed": -1.8}, "notes": ["At charge +1, in r²SCAN, the highest filled level lies over the conduction edge or within 0.6 eV of it, so in a larger cell the band may take its electrons."], "note_on_the_runs": "A run of rough relaxations has up to four, with the time of all and the steps of the longest.", "run_times": ["rough r²SCAN relaxations of a search, in our DFT code, 39 runs (161 to 162 atoms): 50 to 657 s each on 8 vCPUs (AMD EPYC).", "relaxations with a learned potential, and not DFT, 2 runs (161 atoms): 3 to 6 s each on one shared H100.", "r²SCAN relaxation and single point, in our DFT code, 4 runs (161 to 162 atoms): 220 to 373 s each on 8 vCPUs (AMD EPYC, Intel Xeon).", "single points in HSE06, DD-PBE0, HISS, with the search for lower states, in our DFT code, 3 runs (161 to 162 atoms): 37 to 50 s each on one H200.", "HSE06 relaxation and single point, in our DFT code, 3 runs (161 to 162 atoms): 20 to 26 s each on one H200.", "rough r²SCAN relaxations of a search, in our DFT code, 4 runs (161 atoms): 157 to 348 s each on 4 vCPUs (AMD EPYC).", "single points in HSE06, DD-PBE0, HISS, with the search for lower states, in our DFT code (161 atoms): 137 s on one H100.", "HSE06 relaxation and single point, in our DFT code (161 atoms): 56 s on one H100.", "the molecule O₂ in each method, in our DFT code (2 atoms): 54 s on one H200.", "r²SCAN force constants by finite differences, in our DFT code (162 atoms): 167 s on 8 vCPUs (AMD EPYC).", "r²SCAN relaxation and single point, in our DFT code (162 atoms): 19 s on one H200.", "single points in r²SCAN, HSE06, DD-PBE0, HISS, with the search for lower states, in our DFT code (162 atoms): 115 s on one H200.", "single points in HSE06, with the search for lower states, in our DFT code (162 atoms): 37 s on one H200."]}